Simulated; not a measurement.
{"formula": "Sr2O(CN2)", "space_group": "R-3m", "property": "point defect", "of": {"defect": "interstitial H"}, "method": {"name": "DD-RSH-CAM supercell at one k-point, with the atoms held where r²SCAN left them after a search in PBEsol, and corrected for its size", "program": "VASP 6.6.1, with our DFT code for the band gap and the permittivities, and pydefect 0.10.1 for the correction", "known_error": "Hydrogen's levels were 0.13 eV from measured ones on average in eight semiconductors, though in wide gaps it came out deep where a shallow state is also seen."}, "notes": ["Charges from +1 to −1 were calculated, in a supercell of 48 atoms whose images lie 9.9 Å apart. There, at one mean-value k-point, away from Γ, VASP relaxed eleven defect structures with PBEsol, and then, with r²SCAN, the best at each charge that the defect held. A relaxation stops, often at its first step in the second functional, once it is predicted to gain under 4 meV more in the first or 8 meV in the second, and that gain is counted. One that runs out of steps may have up to 50 meV left. The size correction (after Kumagai and Oba) uses a static permittivity of 10.6 to 11.8 by axis.", "VASP then ran DD-RSH-CAM on four of the defect's structures and on the perfect cell, with the atoms held. Those are the states that were stable in r²SCAN or might become so, and the hybrid hasn't tested any other charge. The valence-band top is the perfect cell's highest level, moved by r²SCAN's step from its k-point to the true top, and the gap of 6.4 eV is DD-RSH-CAM's by our DFT code. DD-RSH-CAM's share of exact exchange falls from 100% at short range to 31% at long range, which is the inverse of the crystal's electronic permittivity, and is half way between at 0.4 Å.", "Only its likeliest places were calculated, so a lower one may have been missed. Only the nearest neighbours are listed, so longer bonds may be left out.", "In our tests on nine oxides of Zn, Cd or main-group metals, DD-RSH-CAM's gap was always wider than the measured one, by 0.7 eV on average. So this gap may be too wide, and levels may lie nearer one edge or both than is given.", "The remaining notes are on the crystal's structure and ground state.", "The gap in r²SCAN is typically 20 to 30% too narrow, by our tests."], "structure": {"cell": {"a": 3.806, "c": 24.217}, "sites": [["Sr", "6c", 0, 0, 0.2268], ["C", "3a", 0, 0, 0], ["O", "3b", 0, 0, 0.5], ["N", "6c", 0, 0, 0.0507]], "relaxed_in": "r²SCAN", "starting_structure": "a calculated one, made by putting other elements into a structure from the Materials Project or the Crystallography Open Database and relaxing it with the learned potential PET-OMat"}, "values": {"host_band_gap_eV": 6.39, "stable_charges": [1, -1], "transition_levels": [{"charges": "+1/-1", "above_valence_band_eV": 4.05, "below_conduction_band_eV": 2.34}]}, "ground_state": {"method": "r²SCAN", "program": "our DFT code", "energy_above_hull_meV_per_atom": 27, "magnetic_order": "none"}, "notes_on_the_results": {"notes": ["As the Fermi level rises through the gap, the defect's charge goes from +1 to −1. (+1/−1) lies 4.05 eV above the valence-band top and 2.34 eV below the conduction-band bottom. It takes more than one electron at once (negative U), and there the charge 0 lies 0.91 eV higher.", "Counting from the valence-band top, the study from r²SCAN's energies, in HSE06's gap of 4.9 eV, has (+1/−1) at 2.89 eV. That puts (+1/−1) 2.02 eV below HSE06's conduction-band bottom.", "At a charge of +1, it has 1 O at 0.97 Å. At a charge of −1, it has 4 Sr at 2.14 to 2.25 Å, 1 N at 2.40 Å and 3 O at 2.57 Å.", "In r²SCAN the lowest state at a charge of −1 came from the proton's own structure, and lies 0.29 eV below the best from the other starting structures."]}, "run_times": {"this_property": ["Our DFT code, r²SCAN DFPT permittivity and Born charges with their ground state (6 atoms, 100 k-points, further k-points of its own for the field's response): 15 s on 4 vCPUs (AMD EPYC).", "Our DFT code, RPA@r²SCAN dielectric matrix at one q-point with its ground state (6 atoms, 4 k-points, 909 empty bands, 150 eV screening cutoff): 6 s on 16 vCPUs (Intel Xeon).", "Our DFT code, DD-RSH-CAM single point (6 atoms, 50 k-points): 12 s on 16 vCPUs (Intel Xeon).", "Our DFT code, DD-RSH-CAM's screened stand-in single point with band energies (6 atoms, 50 k-points, bands at 2 k-points): 12 s on 16 vCPUs (AMD EPYC).", "Our DFT code, r²SCAN single point (6 atoms, 100 k-points): 4 s on 4 vCPUs (AMD EPYC).", "Our DFT code, HSE06 single point with band energies (6 atoms, 50 k-points, bands at 2 k-points): 16 s on 16 vCPUs (AMD EPYC).", "Our DFT code, r²SCAN single point with band energies (6 atoms, 256 k-points, bands at 4 k-points): 6 s on 4 vCPUs (AMD EPYC).", "Our DFT code, r²SCAN DFPT Γ-point phonons, permittivity and Born charges with their ground state (6 atoms, 100 k-points, further k-points of its own for the field's response): 22 s on 4 vCPUs (AMD EPYC).", "pydefect, finite-size charge corrections, 16 runs: 2 to 3 s each on 4 vCPUs, summing to 37 s.", "Its runs, timed or not, include those on the perfect crystal, and the semilocal search for the defect's structures."]}}